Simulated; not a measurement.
{"formula": "Tl3YSb2Se6", "space_group": "C2/m", "property": "electric field gradients and quadrupole couplings", "method": {"name": "r²SCAN+rVV10", "program": "dft", "known_error": "In our tests on 74 crystals, 83 quadrupole couplings of various elements lay typically 10% from the measured ones, and within 25% four times in five, though small ones can be far off."}, "notes": ["The gradients are for atoms at rest. Vzz is the tensor's principal value of largest size. A coupling is the size of eQVzz/h, for the isotope's tabulated quadrupole moment Q (Stone, IAEA, INDC(NDS)-0833, 2021). A site's number counts its element's sites in the structure's order.", "Spin–orbit coupling is left out, which can move the gradients at and beside Tl and Sb. In our tests it moved some heavy elements' by next to nothing, and Bi's in Bi₂Se₃ by over half.", "We haven't compared a gradient at Tl1 and Tl2 with measurement, so the known error doesn't cover it.", "The remaining notes are on the crystal's structure and ground state.", "Without spin–orbit coupling, a narrow gap in r²SCAN+rVV10 of a compound of Sb, Te, Hg or Tl can be too wide as well as too narrow.", "With spin–orbit coupling a gap in r²SCAN+rVV10 is usually too narrow, so it needn't be nearer the real one than the gap without."], "structure": {"cell": {"a": 7.208, "b": 12.486, "c": 7.943, "beta": 107.59}, "sites": [["Tl", "2a", 0, 0, 0], ["Tl", "4g", 0, 0.3348, 0], ["Y", "2d", 0, 0.5, 0.5], ["Sb", "4h", 0, 0.1666, 0.5], ["Se", "4i", 0.2366, 0, 0.7079], ["Se", "8j", 0.2363, 0.3338, 0.7101]], "relaxed_in": "r²SCAN+rVV10", "starting_structure": "a calculated one from the Alexandria database"}, "values": {"sites": {"Tl1": {"Vzz_1e21_V_per_m2": -6.43, "asymmetry": 0.46}, "Tl2": {"Vzz_1e21_V_per_m2": -6.45, "asymmetry": 0.24}, "Y": {"Vzz_1e21_V_per_m2": 1.7, "asymmetry": 0.27}, "Sb": {"Vzz_1e21_V_per_m2": -1.73, "asymmetry": 0.09, "Vzz_axis": "at 56° to its shortest bond (to Se)", "isotope": "121Sb", "quadrupole_coupling_size_MHz": 22.7, "highest_NQR_line_MHz": 6.8}, "Se1": {"Vzz_1e21_V_per_m2": -16.1, "asymmetry": 0.06}, "Se2": {"Vzz_1e21_V_per_m2": -15.7, "asymmetry": 0.02}}}, "ground_state": {"method": "r²SCAN+rVV10", "program": "dft", "energy_above_hull_meV_per_atom": 5, "magnetic_order": "none"}, "notes_on_the_results": {"notes": ["By Löwdin's projections, Sb's p orbital along the axis of Vzz holds 0.80 electrons, and the two across it 0.79 each on average. These counts move charge from anions to cations, so they compare only between sites with like neighbours, and to about 0.03 electron. In our tests an imbalance of under 0.2 electron followed the gradient poorly."]}, "run_times": {"this_property": ["r²SCAN+rVV10 single point with electric field gradients (12 atoms, 5×5×5 k-mesh): 14 s on 16 vCPUs (Intel Xeon).", "r²SCAN+rVV10 single point (12 atoms, 5×5×5 k-mesh): 22 s on 16 vCPUs (Intel Xeon).", "Together these used 9.6 vCPU-minutes."]}}